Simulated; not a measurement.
{"series": "A molecule parts over two of the surface's atoms (the etchant: HF; the proton's relay: none; the surface: bare β-Ga₂O₃(010); the atoms to which its halves are drawn: Ga and O; the earlier steps' gas: HF)", "what_changes": "the number of earlier steps on that atom", "about": "These values are gathered from the members' own records, and the series may have further members that aren't given here. A pair of members is compared in the methods that have both. The methods disagree on it if two put it in opposite orders, each by more than any stated margin, and it's otherwise too close to tell if one is within that margin. Signs are counted likewise. A percentage is null where the mean size is within the margin. Agreement between methods doesn't show that they're right.", "quantities": [{"quantity": "the largest rise on the whole way from the reactants to the products, any desorption included, in eV", "methods_and_checks": ["Plane-wave PAW DFT on slabs in VASP 6.6.1, with no zero-point terms. A learned potential proposed the structures, r²SCAN+rVV10 converged them, and any other method is a single point on those. This sort of step hasn't been checked against measurements. Where 17 saddles from the same search were set against experiments, mostly for small molecules on silicon and metals, r²SCAN+rVV10's energy from the gas was off by 0.38 eV on average (70% of their mean size), and too low in 16. These checks, and any counts of repeated searches, are from calculations in our DFT code, another code. The quickest 26 of 28 steps that were searched afresh in both codes had the same sort of outcome, though in one a search found only a part of the path. Their r²SCAN+rVV10 barriers and other energies differed by a mean 0.018 eV (under 2%), and by at most 0.05 eV but for two reaction energies (0.13 and 0.28 eV), whose searches probably found different products. The other 2 weren't compared. RPBE has no dispersion term, so can put a state that dispersion binds, as it does a large adsorbed molecule, far too high. The methods' agreement is therefore also counted without it."], "members": [{"member": "0", "note": "No saddle was found.", "r²SCAN+rVV10": 0.0}, {"member": "1", "note": "Its own record lists a doubt. Its path starts with one bond already parted, for which no saddle was located. Its path also pulls a cation from its site. Its path starts after some of the surface's atoms have changed their bonds, whose barrier wasn't calculated. On its path the gas has already split at other atoms by the path's start, at -1.66 eV in r²SCAN+rVV10, and the way on to the named cation is uphill. In its path's product the new halogen also bridges to a second cation, Ga108. Its path leads to *GaF–F + H (on 1 O), in a form 0.73 eV above the lowest product found in r²SCAN+rVV10. The barrier to that one wasn't calculated.", "r²SCAN+rVV10": 0.62, "HSE06-D3(BJ)": 0.62, "rev-vdW-DF2": 0.58, "RPBE": 0.47}]}, {"quantity": "the reaction energy, in eV", "methods_and_checks": ["Plane-wave PAW DFT on slabs in VASP 6.6.1, with no zero-point terms. A learned potential proposed the structures, r²SCAN+rVV10 converged them, and any other method is a single point on those. This sort of step hasn't been checked against measurements. Where 17 saddles from the same search were set against experiments, mostly for small molecules on silicon and metals, r²SCAN+rVV10's energy from the gas was off by 0.38 eV on average (70% of their mean size), and too low in 16. These checks, and any counts of repeated searches, are from calculations in our DFT code, another code. The quickest 26 of 28 steps that were searched afresh in both codes had the same sort of outcome, though in one a search found only a part of the path. Their r²SCAN+rVV10 barriers and other energies differed by a mean 0.018 eV (under 2%), and by at most 0.05 eV but for two reaction energies (0.13 and 0.28 eV), whose searches probably found different products. The other 2 weren't compared. RPBE has no dispersion term, so can put a state that dispersion binds, as it does a large adsorbed molecule, far too high. The methods' agreement is therefore also counted without it."], "members": [{"member": "0", "note": "Its path ends as F (on 1 Ga) + H (on 1 O). It's to the lowest product found, which is at another bond or site than the path. The path's own is -2.20 eV in r²SCAN+rVV10.", "r²SCAN+rVV10": -2.51, "HSE06-D3(BJ)": -2.33, "rev-vdW-DF2": -2.17, "RPBE": -1.79}, {"member": "1", "note": "Its own record lists a doubt. Its path also pulls a cation from its site. Its path starts after some of the surface's atoms have changed their bonds, whose barrier wasn't calculated. On its path the gas has already split at other atoms by the path's start, at -1.66 eV in r²SCAN+rVV10, and the way on to the named cation is uphill. Its path ends as *GaF–F + H (on 1 O), where F123 is shared with Ga108. It's to the lowest product found, which is at another bond or site than the path. The path's own is -1.18 eV in r²SCAN+rVV10. The lowest product also has Ga87–F121 and Ga101–F121 formed, which its energy includes.", "r²SCAN+rVV10": -1.92, "HSE06-D3(BJ)": -1.68, "rev-vdW-DF2": -1.57, "RPBE": -0.95}], "agreement": {"margin": 0.03, "all methods but RPBE": {"on_each_member's_sign": {"agree": 2, "disagree": 0}, "on_each_pair's_order": {"agree": 1, "disagree": 0}}, "all methods": {"on_each_member's_sign": {"agree": 2, "disagree": 0}, "on_each_pair's_order": {"agree": 1, "disagree": 0}}, "HSE06-D3(BJ) against r²SCAN+rVV10": {"on_each_member's_sign": {"agree": 2, "disagree": 0}, "on_each_pair's_order": {"agree": 1, "disagree": 0}, "mean_difference": 0.21, "mean_absolute_difference_as_percent_of_the_mean_size": 9.5, "mean_absolute_difference_in_changes_between_members_as_percent_of_their_mean_size": 10.2}, "rev-vdW-DF2 against r²SCAN+rVV10": {"on_each_member's_sign": {"agree": 2, "disagree": 0}, "on_each_pair's_order": {"agree": 1, "disagree": 0}, "mean_difference": 0.345, "mean_absolute_difference_as_percent_of_the_mean_size": 15.6, "mean_absolute_difference_in_changes_between_members_as_percent_of_their_mean_size": 1.7}, "RPBE against r²SCAN+rVV10": {"on_each_member's_sign": {"agree": 2, "disagree": 0}, "on_each_pair's_order": {"agree": 1, "disagree": 0}, "mean_difference": 0.845, "mean_absolute_difference_as_percent_of_the_mean_size": 38.1, "mean_absolute_difference_in_changes_between_members_as_percent_of_their_mean_size": 42.4}}}]}